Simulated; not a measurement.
{"material": "amorphous SiO₂/largely crystalline HfO₂ with an oxide layer of 75% Sn and 25% Tc", "family": "dipole layers between amorphous silica and largely crystalline hafnia", "design": {"dopant": "Tc", "codopant": "Sn", "share": 75}, "added_cations_1e14_per_cm2": {"Sn": 5.44, "Tc": 1.81}, "method": "Learned potentials made this structure. NEP89 quenched the two films, and PET-MAD relaxed them, and then, with every mass set to 25 u, melted the middle of the stack at 5000 K, held it at 3200 K for 4.5 ps, cooled it to 1400 K in 9 ps and then to 100 K, and relaxed it. r²SCAN at 500 eV (PAW, Γ point, dipole correction) then relaxed it for up to 12 steps, towards 0.12 eV/Å. Atoms tagged 0 stayed where the potentials put them, and those tagged 2 moved as one body. The undoped stacks' and crystalline oxides' values were calculated beforehand in the DFT code, with the same PAW files. A threshold shift is the vacuum step of a blank, which is the same stack with a layer of HfO₂, less this stack's. In trials with Tc alone, no chain of bonds joined the silica to the hafnia in 8 of 11 cells. The shift of such a cell is that of two separate faces with the oxide between them, and not of a bonded gate stack.", "check_against_measurements": "This method missed its check: for six elements, differences between mean shifts were 0.32 V off, where 0.25 was allowed and predicting no change gives 0.44. That supports a large change's direction, and not its size. The other quantities are unchecked. No measured shift was compared for Sn. No measured shift was compared for Tc.", "limits": "There is no silicon channel, gate metal or fixed charge, and the layer was put at the interface by hand. The potentials have no explicit long-range electrostatics. PET-MAD's energies favour large dipoles more than r²SCAN's do, so it probably exaggerates differences between layers. The slab's free faces can set its gap. The melt's height is fixed by an assumed volume for each oxide, which the added thickness mostly repeats.", "note": "This is one small glass. Its step scatters from glass to glass by 0.6 to 1.2 V, depending on the layer, so only the mean of many is a prediction. A state's shares are as the DFT code divides it among the atoms, and another division would give other shares.", "zero_of_the_shifts": "The blank only adds HfO₂ to HfO₂, which should shift nothing, yet its vacuum step lies 0.26 ± 0.05 V from that of the stack with no layer, for an unknown cause. So the zero of these shifts is unsure by about that much, and those from the blank were mostly more negative than the measured ones.", "threshold_shift_of_all_cells_V": {"mean": 0.016, "standard_error": 0.079, "cells": 110, "mean_from_the_stack_with_no_layer": 0.303}, "left_out_of_the_mean_because": "the gap was under 0.2 eV", "r2SCAN": {"vacuum_step_hafnia_less_silica_eV": -0.101, "slab_gap_eV": 0.198, "highest_filled_state_shares": {"O": 0.94, "Si": 0.0, "Hf": 0.06, "Sn": 0.0, "Tc": 0.0}, "lowest_empty_state_shares": {"O": 0.5, "Si": 0.0, "Hf": 0.01, "Sn": 0.02, "Tc": 0.47}, "threshold_shift_V": -1.526, "largest_force_left_eV_per_angstrom": 0.099, "dopants": {"Sn": {"effective_coordination_number": 4.56, "oxygen_bond_angstrom": 2.0, "share_of_its_oxygens_on_Si": 0.36, "share_of_its_oxygens_on_Hf": 0.45}, "Tc": {"effective_coordination_number": 3.82, "oxygen_bond_angstrom": 1.736, "share_of_its_oxygens_on_Si": 0.0, "share_of_its_oxygens_on_Hf": 0.38}}, "Si_O_Si_bridges": 42, "oxygens_on_one_Si": 12, "O_O_bonds": 0}, "structure_from_the_learned_potentials": {"cell_angstrom": [10.5, 10.5, 30.0], "elements": "O O O Si O Si Si Si O O O O O O Si O Si Si O O O O O O Si O Si O O Si Si Si O Si O O O Si Si O O O O O O O O Si O O O Si O Si O O O O O O Si O Si O Si O Si O Si O Si O O O O O O O Hf O O O O O O Hf Hf Hf O Hf O Hf O O Hf O O O O O O O O O O Hf O O Hf O O O O Hf O Hf Hf O O O O Hf O Hf O O Hf O O O Hf Hf O O Hf Hf Hf Hf O Hf Hf O O Hf O Sn O O Sn O O Sn O O O O O Sn O Sn O O Sn O O O O Tc O O Tc", "tags": "101000111111111001111000110001010101111100111011101011100000001001110000112112112122122211111222121211211222112211112222212112211111212222212221111111111111111111111111111", "positions_angstrom": [[5.281, 7.458, 11.281], [4.009, 0.845, 5.683], [1.246, 0.575, 11.528], [4.506, 9.771, 5.798], [3.148, 3.468, 6.151], [2.521, 4.906, 6.747], [3.842, 4.977, 9.615], [9.081, 2.954, 9.216], [5.454, 9.642, 12.58], [9.431, 7.049, 12.514], [6.73, 9.347, 16.574], [8.11, 0.41, 18.228], [0.6, 5.682, 11.096], [4.654, 5.522, 14.321], [6.722, 8.936, 13.419], [4.399, 2.02, 8.043], [7.486, 9.611, 5.99], [4.222, 2.126, 9.623], [3.642, 1.191, 12.555], [3.22, 0.94, 9.961], [7.742, 8.79, 12.182], [7.993, 0.663, 5.848], [10.472, 0.589, 6.233], [8.596, 8.468, 5.575], [4.894, 9.016, 11.16], [7.608, 6.652, 10.533], [9.773, 7.464, 6.131], [3.448, 8.718, 5.087], [9.188, 4.302, 8.261], [2.82, 0.393, 11.408], [3.411, 1.947, 6.746], [8.575, 7.701, 11.323], [0.634, 7.739, 5.242], [0.106, 1.728, 11.452], [2.069, 1.305, 7.404], [3.319, 9.333, 11.297], [3.144, 6.13, 10.482], [7.701, 9.397, 17.858], [0.377, 6.356, 12.608], [7.916, 3.146, 10.347], [2.666, 6.396, 6.039], [0.243, 10.16, 8.628], [9.407, 8.485, 10.188], [3.49, 3.491, 10.092], [0.38, 2.813, 12.61], [9.349, 5.873, 6.058], [5.636, 9.659, 9.847], [1.758, 6.838, 10.806], [1.375, 7.886, 9.64], [8.902, 1.745, 8.127], [5.656, 1.96, 10.319], [9.834, 4.478, 6.772], [5.449, 5.178, 9.777], [6.647, 2.771, 11.31], [10.423, 2.514, 10.036], [1.863, 9.152, 6.927], [10.144, 7.732, 7.708], [6.03, 9.548, 5.217], [9.42, 3.087, 5.967], [0.948, 4.583, 6.921], [9.185, 1.55, 6.526], [3.348, 5.159, 8.104], [6.053, 6.632, 10.096], [7.209, 9.273, 7.552], [2.166, 7.961, 5.813], [6.931, 1.758, 12.61], [0.034, 8.581, 9.037], [5.756, 3.896, 12.064], [1.078, 0.036, 7.289], [4.611, 9.432, 7.396], [5.838, 8.989, 8.35], [5.655, 7.423, 8.739], [8.315, 1.026, 21.065], [0.088, 0.736, 17.393], [1.643, 4.331, 24.861], [0.449, 5.425, 13.921], [8.901, 8.342, 17.739], [4.082, 0.822, 24.91], [9.663, 1.07, 19.422], [8.333, 4.363, 21.2], [1.678, 2.584, 22.904], [7.105, 10.317, 14.226], [1.642, 0.831, 24.857], [6.894, 7.826, 24.861], [0.553, 0.872, 21.164], [5.519, 4.325, 23.387], [0.271, 4.328, 23.385], [8.188, 6.074, 24.485], [0.551, 4.325, 21.318], [7.209, 2.681, 20.766], [5.077, 1.262, 17.35], [2.008, 6.19, 20.751], [8.4, 7.721, 21.051], [4.085, 4.324, 24.911], [5.519, 0.823, 23.388], [9.332, 0.827, 24.913], [9.386, 9.632, 20.062], [1.68, 9.576, 22.903], [7.523, 2.821, 16.996], [9.335, 4.326, 24.911], [4.779, 4.229, 17.341], [3.382, 2.702, 19.237], [9.651, 2.579, 23.095], [3.44, 6.148, 19.23], [9.098, 2.35, 14.86], [8.186, 9.574, 24.486], [9.656, 9.579, 23.097], [4.403, 2.574, 23.098], [7.541, 9.575, 20.9], [4.619, 7.681, 17.055], [6.929, 6.077, 22.902], [9.654, 6.076, 23.092], [5.797, 7.812, 21.242], [4.501, 4.444, 19.59], [1.888, 9.592, 16.154], [9.824, 4.395, 19.738], [8.185, 2.576, 24.488], [4.404, 9.573, 23.095], [6.93, 9.57, 22.904], [6.894, 4.328, 24.858], [1.644, 7.825, 24.855], [5.182, 1.01, 13.732], [1.68, 6.073, 22.899], [9.895, 7.744, 19.405], [0.599, 7.77, 21.3], [4.404, 6.074, 23.095], [0.268, 0.83, 23.388], [6.666, 8.974, 19.13], [2.991, 0.695, 20.706], [5.744, 4.293, 21.236], [1.742, 9.528, 20.719], [1.918, 2.576, 20.743], [9.336, 7.824, 24.907], [8.598, 2.814, 19.267], [0.271, 7.825, 23.383], [5.522, 7.823, 23.388], [2.935, 6.073, 24.483], [2.934, 2.576, 24.486], [4.084, 7.823, 24.911], [7.262, 6.098, 20.771], [2.936, 9.572, 24.485], [6.928, 2.574, 22.905], [6.891, 0.825, 24.858], [4.728, 7.744, 19.488], [6.836, 5.043, 15.814], [4.816, 9.715, 16.776], [1.076, 8.947, 19.012], [1.612, 7.416, 12.36], [9.765, 3.872, 13.823], [4.145, 9.712, 18.667], [0.577, 2.712, 19.277], [8.643, 0.894, 13.615], [8.078, 4.541, 13.168], [9.276, 0.856, 11.786], [3.029, 4.392, 21.018], [1.595, 1.633, 15.268], [3.157, 8.034, 20.8], [4.552, 1.076, 19.478], [6.405, 7.7, 14.324], [6.244, 4.388, 13.927], [8.663, 5.975, 19.249], [5.816, 0.822, 21.045], [5.537, 6.551, 15.749], [0.666, 5.995, 19.29], [5.909, 6.052, 19.267], [10.033, 10.252, 14.667], [4.344, 10.344, 15.022], [0.758, 0.307, 15.87], [5.6, 2.63, 14.981], [5.929, 2.8, 19.097], [5.881, 2.919, 16.955]]}, "structure_after_r2SCAN": {"cell_angstrom": [10.5, 10.5, 30.0], "elements": "O O O Si O Si Si Si O O O O O O Si O Si Si O O O O O O Si O Si O O Si Si Si O Si O O O Si Si O O O O O O O O Si O O O Si O Si O O O O O O Si O Si O Si O Si O Si O Si O O O O O O O Hf O O O O O O Hf Hf Hf O Hf O Hf O O Hf O O O O O O O O O O Hf O O Hf O O O O Hf O Hf Hf O O O O Hf O Hf O O Hf O O O Hf Hf O O Hf Hf Hf Hf O Hf Hf O O Hf O Sn O O Sn O O Sn O O O O O Sn O Sn O O Sn O O O O Tc O O Tc", "tags": "101000111111111001111000110001010101111100111011101011100000001001110000112112112122122211111222121211211222112211112222212112211111212222212221111111111111111111111111111", "positions_angstrom": [[5.263, 7.468, 11.283], [4.009, 0.845, 5.683], [1.256, 0.614, 11.551], [4.506, 9.771, 5.798], [3.148, 3.468, 6.151], [2.521, 4.906, 6.747], [3.832, 4.973, 9.618], [9.075, 2.956, 9.213], [5.451, 9.667, 12.586], [9.427, 7.087, 12.514], [6.716, 9.386, 16.541], [8.186, 0.532, 18.033], [0.575, 5.694, 11.097], [4.646, 5.601, 14.333], [6.735, 8.978, 13.412], [4.399, 2.02, 8.043], [7.486, 9.611, 5.99], [4.214, 2.122, 9.621], [3.666, 1.214, 12.531], [3.215, 0.932, 9.951], [7.736, 8.827, 12.164], [7.993, 0.663, 5.848], [10.472, 0.589, 6.233], [8.596, 8.468, 5.575], [4.888, 9.03, 11.169], [7.592, 6.662, 10.554], [9.773, 7.464, 6.131], [3.448, 8.718, 5.087], [9.188, 4.302, 8.261], [2.822, 0.407, 11.408], [3.411, 1.947, 6.746], [8.564, 7.726, 11.319], [0.634, 7.739, 5.242], [0.087, 1.731, 11.45], [2.069, 1.305, 7.404], [3.314, 9.346, 11.309], [3.125, 6.118, 10.488], [7.714, 9.506, 17.816], [0.363, 6.375, 12.607], [7.904, 3.158, 10.337], [2.666, 6.396, 6.039], [0.243, 10.16, 8.628], [9.393, 8.488, 10.171], [3.48, 3.486, 10.09], [0.3, 2.823, 12.617], [9.349, 5.873, 6.058], [5.63, 9.659, 9.847], [1.744, 6.835, 10.806], [1.371, 7.888, 9.642], [8.902, 1.745, 8.127], [5.649, 1.963, 10.317], [9.834, 4.478, 6.772], [5.437, 5.186, 9.794], [6.642, 2.777, 11.301], [10.413, 2.519, 10.036], [1.863, 9.152, 6.927], [10.144, 7.732, 7.708], [6.03, 9.548, 5.217], [9.42, 3.087, 5.967], [0.948, 4.583, 6.921], [9.185, 1.55, 6.526], [3.348, 5.159, 8.104], [6.042, 6.643, 10.103], [7.209, 9.273, 7.552], [2.166, 7.961, 5.813], [6.955, 1.78, 12.597], [0.031, 8.584, 9.036], [5.714, 3.876, 12.068], [1.078, 0.036, 7.289], [4.611, 9.432, 7.396], [5.838, 8.989, 8.35], [5.655, 7.423, 8.739], [8.277, 1.137, 21.003], [0.195, 0.826, 17.361], [1.612, 4.443, 24.855], [0.424, 5.439, 13.915], [8.882, 8.416, 17.704], [4.051, 0.934, 24.905], [9.621, 1.182, 19.376], [8.317, 4.467, 21.187], [1.647, 2.697, 22.899], [7.112, 10.359, 14.215], [1.611, 0.943, 24.852], [6.864, 7.938, 24.856], [0.513, 0.976, 21.131], [5.489, 4.437, 23.382], [0.241, 4.44, 23.38], [8.157, 6.186, 24.48], [0.53, 4.43, 21.296], [7.189, 2.798, 20.765], [5.109, 1.4, 17.243], [1.971, 6.306, 20.755], [8.383, 7.829, 21.032], [4.054, 4.436, 24.906], [5.488, 0.936, 23.383], [9.302, 0.939, 24.908], [9.307, 9.749, 19.996], [1.649, 9.688, 22.898], [7.52, 3.05, 17.053], [9.305, 4.438, 24.905], [4.885, 4.394, 17.321], [3.352, 2.794, 19.216], [9.62, 2.691, 23.09], [3.41, 6.258, 19.235], [9.021, 2.421, 14.857], [8.155, 9.686, 24.481], [9.625, 9.691, 23.092], [4.372, 2.686, 23.092], [7.501, 9.67, 20.911], [4.587, 7.746, 17.024], [6.899, 6.189, 22.896], [9.623, 6.189, 23.086], [5.791, 7.952, 21.212], [4.458, 4.556, 19.602], [1.956, 9.633, 16.104], [9.79, 4.51, 19.726], [8.154, 2.688, 24.483], [4.374, 9.685, 23.09], [6.9, 9.683, 22.899], [6.864, 4.44, 24.852], [1.613, 7.937, 24.849], [5.205, 1.068, 13.705], [1.65, 6.185, 22.893], [9.864, 7.852, 19.389], [0.568, 7.889, 21.279], [4.374, 6.186, 23.09], [0.238, 0.942, 23.382], [6.657, 9.168, 19.094], [2.961, 0.807, 20.713], [5.721, 4.39, 21.206], [1.693, 9.644, 20.728], [1.864, 2.683, 20.742], [9.305, 7.936, 24.902], [8.538, 2.932, 19.222], [0.241, 7.937, 23.377], [5.492, 7.935, 23.383], [2.905, 6.185, 24.478], [2.904, 2.688, 24.481], [4.054, 7.935, 24.906], [7.242, 6.209, 20.768], [2.905, 9.685, 24.48], [6.897, 2.686, 22.9], [6.861, 0.937, 24.852], [4.692, 7.861, 19.503], [6.868, 5.126, 15.748], [4.822, 9.765, 16.763], [1.036, 9.085, 19.007], [1.611, 7.415, 12.356], [9.711, 3.919, 13.81], [4.132, 9.867, 18.627], [0.538, 2.815, 19.255], [8.667, 0.924, 13.618], [8.052, 4.6, 13.102], [9.28, 0.827, 11.782], [3.0, 4.491, 21.002], [1.636, 1.682, 15.197], [3.131, 8.161, 20.783], [4.511, 1.187, 19.512], [6.433, 7.723, 14.299], [6.231, 4.495, 13.879], [8.617, 6.076, 19.229], [5.78, 0.937, 21.037], [5.562, 6.626, 15.758], [0.638, 6.107, 19.29], [5.87, 6.175, 19.266], [10.054, 10.315, 14.677], [4.375, 10.448, 15.022], [0.826, 0.356, 15.843], [5.632, 2.71, 14.992], [5.876, 2.853, 19.052], [5.876, 3.01, 16.921]]}, "run_times": ["melt and quench of 2 cells with the learned potential PET-MAD, 64 runs (171 atoms): 4,347 to 7,940 s each on 4 vCPUs (AMD EPYC).", "r²SCAN relaxation, 126 runs (171 atoms): 133 to 1,594 s each on 16 vCPUs (AMD EPYC, Intel Xeon).", "HSE06 single point, 4 runs (171 atoms): 742 to 1,314 s each on 16 vCPUs (AMD EPYC)."]}